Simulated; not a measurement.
{"formula": "Ac2MnIrO8", "space_group": "P-1", "property": "band gap", "method": {"name": "HSE06, without phonons or spin–orbit coupling", "program": "The DFT code (and the DFT code for the ground state's spin–orbit coupling)", "known_error": "In our tests on 44 magnetic insulators of 3d metals, HSE06 missed the measured gap, mostly an edge of absorption, by 0.7 eV on average, and was usually too wide."}, "notes": ["Whether the gap is direct is judged in the zone of the magnetic cell, which is twice as large as the crystal's primitive cell and folds its bands.", "HSE06 with spin–orbit coupling isn't set up here for magnets.", "Spin–orbit coupling, which is left out, may change this gap.", "An atomic sphere holds only a third to three quarters of a 4d or 5d ion's spin.", "The remaining notes are on the crystal's structure and ground state.", "The ground state's two gaps alone don't show whether spin–orbit coupling has inverted the bands.", "The magnetic orders were compared without spin–orbit coupling, which is strong on Ir, and can change which is lowest.", "r²SCAN+U can choose the wrong magnetic order, or give one to a crystal that really has none."], "caution": "Some of these results are doubtful; see the notes after them.", "values": {"band_gap_eV": 1.09, "gap_type": "indirect, but nearly direct", "least_direct_gap_eV": 1.12, "band_gap_with_spin_orbit_eV": null, "sizes_of_the_largest_moments_within_atomic_spheres_μB": {"Mn": 2.64, "Ir": 0.42, "O": 0.17}}, "structure": {"cell": {"a": 5.249, "b": 5.949, "c": 6.306, "alpha": 77.66, "beta": 68.28, "gamma": 76.9}, "sites": [["Mn", "1a", 0, 0, 0], ["Ac", "2i", 0.3685, 0.8232, 0.3436], ["Ir", "1c", 0, 0.5, 0], ["O", "2i", 0.1968, 0.0383, 0.6754], ["O", "2i", 0.2105, 0.7003, 0.0518], ["O", "2i", 0.2263, 0.1805, 0.0508], ["O", "2i", 0.2256, 0.5199, 0.6927]], "relaxed_in": "r²SCAN+U (U = 1.7 eV on Mn)", "starting_structure": "a calculated one from the Alexandria database"}, "ground_state": {"method": "r²SCAN+U", "program": "The DFT code, and the DFT code for spin–orbit coupling, in r²SCAN's locally collinear form", "energy_above_hull_meV_per_atom": 67, "band_gap_eV": 0.15, "band_gap_with_spin_orbit_eV": 0.42, "magnetic_order": "antiferromagnetic", "kind_of_order_is_decided_in_this_method": false}, "notes_on_the_results": {"notes": ["HSE06 can hold up moments and open a false gap in a compound of a 4d or 5d metal that is really a metal, as many ruthenates and molybdates are.", "The remaining notes are on the crystal's structure and ground state.", "The magnetic order is undecided, since the lowest states are too close to rank with confidence.", "That build's U acts on slightly different orbitals, and its runs started from the ground state's moments, but not from its filling of the orbitals. The two runs' gaps are 0.42 eV with the coupling and 0.16 eV without it. The gap with the coupling is given as it stands, so its difference from the ground state's own gap includes the change of PAW data. With the coupling, single spins ended up to 20° from their starting order and axis, so its changes include that. The spins' common axis was held where it started, and another may be lower in energy.", "With spin–orbit coupling, Ir's spin density can point many ways within each atom, and r²SCAN has no unique form for that. The run with it takes the locally collinear form, which follows the spin's direction at each point. The gap and Ir's spin can depend strongly on that choice, and on the code. The projected form, which is the DFT code's default and takes only the spin along one axis, tends to give narrower gaps, and the multicollinear form wider ones. None is known to be the most accurate."]}, "run_times": {"this_property": ["HSE06 single point with band energies, 2 runs (24 atoms, 12 k-points, spin-polarised): 61 s (bands at 8 k-points) and 63 s (bands at 7 k-points) on 32 vCPUs (Intel Xeon)."]}}